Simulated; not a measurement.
{"formula": "Y3CrO6", "space_group": "R-3", "property": "a calculation that gave no result", "of": {"calculation": "magnetocrystalline anisotropy", "settings": {"functional": "r2SCAN", "self-consistent": false}}, "method": {"name": "magnetocrystalline anisotropy, for the crystal as relaxed in r²SCAN+U (U = 1 eV on Cr)", "program": "dft"}, "notes": ["The remaining notes are on the crystal's structure and ground state.", "In our tests on oxides, the gap in r²SCAN with a U missed measured ones by 0.5 eV on average, and was about as often too wide as too narrow.", "r²SCAN+U can choose the wrong magnetic order, or give one to a crystal that really has none."], "caution": "The crystal's structure or ground state is in some doubt; see the notes after the results.", "structure": {"cell": {"a": 9.345, "c": 10.662}, "sites": [["Y", "18f", 0.0426, 0.2676, 0.2017], ["Cr", "3a", 0, 0, 0], ["Cr", "3b", 0, 0, 0.5], ["O", "18f", 0.0279, 0.1841, 0.8868], ["O", "18f", 0.0284, 0.2021, 0.4031]], "relaxed_in": "r²SCAN+U (U = 1 eV on Cr)", "starting_structure": "a calculated one from the Alexandria database"}, "ground_state": {"method": "r²SCAN+U", "program": "dft", "energy_above_hull_meV_per_atom": 30, "magnetic_order": "ferromagnetic", "kind_of_order_is_decided_in_this_method": false}, "notes_on_the_results": {"notes": ["The anisotropy is not settled, since the spins' response to spin–orbit coupling comes out unstable in second variation. Self-consistent runs, which don't need that response, weren't made. An unstable response may be the method's fault, or the calculated collinear order may be no minimum.", "The remaining notes are on the crystal's structure and ground state.", "The magnetic order is undecided, since the lowest states are too close to rank with confidence."]}, "run_times": {"this_calculation": ["r²SCAN single point with force-theorem magnetic anisotropy, stopped by an error, 3 runs (20 atoms, 54 k-points, spin-polarised): 25 to 44 s each on 16 vCPUs (AMD EPYC), summing to 99 s.", "r²SCAN single point (20 atoms, 54 k-points, spin-polarised): 34 s on 4 vCPUs (AMD EPYC).", "pymatgen, Ewald sums of magnetic dipoles: 1 s on 4 vCPUs (Intel Xeon).", "Together these used 29 vCPU-minutes."]}}